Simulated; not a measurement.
{"material": "amorphous Hf₆₈Al₁₇Zr₁₅ oxide", "family": "amorphous high-κ oxides", "design": {"base": "Hf", "second": "Al", "second_percent": 17, "third": "Zr", "third_percent": 15, "fourth": null, "fourth_percent": 0, "nitrogen": 0}, "nominal_atomic_percent": {"Al": 5.83, "Hf": 23.33, "O": 65.69, "Zr": 5.15}, "method": "One cell of this glass, which learned potentials quenched from the melt and DFT then relaxed. One cell's values scatter about the glass's. Springs kept the hot anions from pairing. So fast a quench leaves more disorder than a real glass has, and the composition may really crystallise or unmix. VASP then calculated the cells in r²SCAN+rVV10 at one k-point, without spin. A cell counts as relaxed if no force is over 0.15 eV/Å. A learned potential proposes how the ions follow a strain or a field, and directions in which it slides are pinned. That can leave one cell's modulus a fifth too high. The moduli are Voigt's averages, an upper bound. Neighbours are counted within 1.32 times the cation's usual distance to its three nearest anions, and their means are over the cations. The mean bond length averages each kind of bond's median. The formation energy is from the elements' crystals and molecules, whose runs had their own cutoff and k-meshes, with no correction. The electrons' responses are plain r²SCAN's. The spectrum is of independent electrons on a finer mesh, with the empty bands raised by HSE06's shift. Tauc's line is fitted where α is 30,000 to 200,000 per cm, and no gap is given where it ends well below the cells' lowest transitions. The index is at 633 nm, from ε∞ in a finite field, with that spectrum's dispersion.", "check_against_measurements": {"summary": "Against measurements on dense films and bulk glasses of oxides and oxynitrides, this method's mean error, and its root-mean-square error in a change, were: density 1% low and 5% (45 cases); Young's modulus 18% low and 21% (29 cases); index 1% high and 3% (34 cases); dielectric constant κ 3% low and 37% (76 cases); Tauc gap 13% low and 23% (31 cases, and 1 with no value). Over amorphous materials of all sorts, they were 1% high and 2% for 50 bond lengths, and 1% high and 13% for 53 coordination numbers. No formation energy or thermal conductivity was compared.", "properties": {"density": {"bar": "met", "least_change_taken_as_resolved": "12%"}, "Young's modulus": {"bar": "missed, with an error in a change of 21% (23% among films), against a bar of 11% and 64% for predicting no change", "least_change_taken_as_resolved": "26%"}, "refractive index": {"bar": "missed, with an error in a change of 4.1% among films, against a bar of 3.5% and 19% for predicting no change", "least_change_taken_as_resolved": "7%"}, "dielectric constant κ": {"bar": "missed, with an error in a change of 37% (45% among films), against a bar of 15% and 90% for predicting no change", "least_change_taken_as_resolved": "57%"}, "Tauc gap": {"bar": "missed, with an error in a change of 23%, against a bar of 9% and 39% for predicting no change", "least_change_taken_as_resolved": "26%"}, "mean bond length": {"bar": "missed, with an error in a change of 2.7% among films, against a bar of 2% and 22% for predicting no change", "least_change_taken_as_resolved": "4%"}, "mean coordination number": {"bar": "missed, with an error in a change of 13% (15% among films), against a bar of 10% and 69% for predicting no change", "least_change_taken_as_resolved": "17%"}}}, "atoms_in_the_cell": {"Al": 6, "Hf": 23, "O": 65, "Zr": 5}, "density_g_per_cm3": 7.88, "youngs_modulus_gpa": 165.126, "mean_coordination": 6.059, "mean_bond_length_angstrom": 2.066, "formation_energy_ev_per_atom": -3.642, "static_dielectric_constant": 15.675, "refractive_index": 2.032, "tauc_gap_ev": 5.423, "bulk_modulus_gpa": 129.259, "shear_modulus_gpa": 64.147, "electronic_dielectric_constant": 4.015, "hse06_gap_between_levels_at_gamma_ev": 5.357, "failures": [], "structure_from_the_learned_potential": {"cubic_cell_side_angstrom": 10.684, "positions_angstrom": {"Al": [[7.506, 2.972, 8.354], [5.699, 4.549, 1.28], [7.071, 0.161, 6.138], [3.809, 10.615, 10.053], [3.192, 10.671, 2.527], [3.195, 8.105, 8.5]], "Hf": [[6.391, 4.645, 5.851], [9.076, 9.438, 0.921], [7.349, 10.56, 9.075], [3.129, 7.229, 2.082], [0.551, 2.088, 2.04], [6.15, 7.877, 0.532], [4.747, 1.563, 7.763], [8.127, 2.182, 0.959], [4.135, 9.645, 5.163], [2.219, 3.764, 6.661], [8.779, 4.497, 3.181], [0.001, 7.403, 7.098], [10.523, 6.645, 1.26], [6.112, 7.764, 6.898], [3.51, 4.267, 3.482], [8.533, 6.384, 9.376], [8.796, 0.564, 3.718], [1.04, 0.653, 6.502], [5.304, 5.225, 9.021], [3.363, 2.589, 0.522], [0.78, 5.863, 4.286], [0.398, 9.598, 9.222], [0.378, 2.572, 9.575]], "O": [[7.213, 1.853, 9.942], [2.381, 2.955, 2.343], [7.467, 3.983, 1.493], [3.562, 1.608, 9.401], [9.323, 2.842, 8.509], [4.288, 8.388, 0.864], [4.769, 3.887, 10.528], [6.957, 4.117, 3.997], [2.609, 9.536, 9.385], [1.922, 4.032, 4.674], [1.014, 7.539, 2.784], [1.914, 3.796, 10.49], [0.138, 4.948, 2.456], [10.444, 0.236, 4.87], [9.304, 5.965, 7.52], [5.332, 5.903, 7.042], [4.923, 3.1, 2.246], [0.019, 7.726, 5.096], [7.131, 9.667, 0.214], [1.368, 1.431, 0.35], [7.25, 9.466, 7.336], [5.642, 3.343, 7.81], [9.322, 10.542, 9.811], [9.617, 8.101, 8.731], [3.839, 0.537, 1.016], [1.554, 7.407, 8.391], [9.497, 2.546, 3.2], [7.825, 9.805, 4.849], [4.159, 8.547, 7.08], [1.453, 0.316, 2.773], [9.962, 2.932, 0.565], [3.851, 6.716, 9.361], [5.647, 8.411, 4.965], [2.814, 6.183, 3.882], [7.418, 1.52, 4.968], [7.081, 1.204, 2.438], [3.101, 9.028, 3.264], [4.43, 5.588, 2.145], [8.587, 7.406, 0.521], [0.339, 9.492, 7.202], [2.144, 9.958, 5.429], [6.144, 5.93, 0.246], [1.021, 5.647, 6.367], [8.925, 6.52, 2.962], [0.476, 2.577, 6.263], [9.383, 9.22, 2.984], [6.616, 8.034, 2.43], [10.401, 5.744, 10.144], [6.654, 7.362, 8.922], [9.742, 4.779, 4.908], [5.249, 0.376, 6.105], [3.323, 4.577, 8.154], [4.687, 3.595, 5.019], [7.378, 4.686, 9.066], [4.34, 0.581, 3.739], [2.94, 1.803, 6.762], [1.924, 6.466, 0.682], [7.288, 6.569, 5.545], [9.485, 0.645, 1.683], [0.189, 8.717, 0.446], [7.879, 3.687, 6.645], [0.865, 4.077, 8.25], [7.115, 1.28, 7.578], [0.776, 0.877, 8.51], [5.265, 10.539, 9.037]], "Zr": [[0.819, 9.3, 3.907], [7.733, 7.926, 3.978], [5.825, 2.028, 3.797], [9.859, 4.096, 6.847], [1.965, 5.544, 9.482]]}}, "structure_relaxed_by_dft": {"cubic_cell_side_angstrom": 10.669, "positions_angstrom": {"Al": [[7.496, 2.964, 8.335], [5.692, 4.546, 1.281], [7.053, 0.15, 6.129], [3.809, 10.594, 10.051], [3.181, 10.665, 2.535], [3.188, 8.092, 8.489]], "Hf": [[6.378, 4.633, 5.856], [9.068, 9.433, 0.919], [7.347, 10.538, 9.061], [3.118, 7.222, 2.076], [0.549, 2.1, 2.038], [6.141, 7.872, 0.517], [4.746, 1.549, 7.754], [8.106, 2.172, 0.946], [4.124, 9.619, 5.147], [2.22, 3.76, 6.643], [8.763, 4.476, 3.177], [10.667, 7.403, 7.082], [10.503, 6.627, 1.251], [6.099, 7.75, 6.884], [3.506, 4.269, 3.481], [8.525, 6.387, 9.356], [8.779, 0.568, 3.716], [1.048, 0.659, 6.487], [5.294, 5.209, 9.011], [3.363, 2.583, 0.524], [0.762, 5.854, 4.273], [0.41, 9.594, 9.211], [0.375, 2.571, 9.563]], "O": [[7.189, 1.852, 9.912], [2.388, 2.942, 2.345], [7.452, 3.977, 1.49], [3.565, 1.601, 9.393], [9.309, 2.835, 8.5], [4.274, 8.384, 0.857], [4.764, 3.879, 10.517], [6.943, 4.095, 4.002], [2.604, 9.527, 9.366], [1.908, 4.047, 4.661], [1.007, 7.519, 2.774], [1.91, 3.782, 10.482], [0.14, 4.914, 2.441], [10.43, 0.251, 4.867], [9.279, 5.971, 7.498], [5.329, 5.894, 7.044], [4.92, 3.11, 2.25], [10.66, 7.722, 5.079], [7.133, 9.653, 0.212], [1.359, 1.422, 0.35], [7.239, 9.449, 7.323], [5.638, 3.335, 7.793], [9.316, 10.539, 9.806], [9.604, 8.106, 8.723], [3.831, 0.536, 1.026], [1.547, 7.4, 8.387], [9.483, 2.544, 3.201], [7.824, 9.788, 4.848], [4.146, 8.531, 7.061], [1.445, 0.321, 2.771], [9.936, 2.924, 0.563], [3.851, 6.709, 9.347], [5.648, 8.396, 4.949], [2.804, 6.185, 3.877], [7.4, 1.511, 4.966], [7.068, 1.207, 2.434], [3.095, 9.016, 3.256], [4.429, 5.592, 2.144], [8.586, 7.393, 0.521], [0.348, 9.48, 7.189], [2.139, 9.936, 5.423], [6.14, 5.921, 0.245], [1.014, 5.651, 6.357], [8.942, 6.502, 2.957], [0.485, 2.587, 6.25], [9.378, 9.218, 2.982], [6.633, 8.021, 2.413], [10.382, 5.72, 10.119], [6.653, 7.371, 8.918], [9.723, 4.772, 4.901], [5.236, 0.358, 6.101], [3.324, 4.561, 8.147], [4.667, 3.597, 5.028], [7.366, 4.681, 9.039], [4.322, 0.588, 3.749], [2.939, 1.788, 6.753], [1.92, 6.444, 0.681], [7.278, 6.555, 5.541], [9.462, 0.653, 1.682], [0.196, 8.706, 0.444], [7.874, 3.67, 6.631], [0.873, 4.072, 8.234], [7.104, 1.273, 7.562], [0.775, 0.883, 8.49], [5.261, 10.506, 9.031]], "Zr": [[0.804, 9.289, 3.9], [7.736, 7.909, 3.976], [5.815, 2.029, 3.797], [9.845, 4.099, 6.843], [1.961, 5.531, 9.474]]}}, "run_times": ["melt and quench on the learned potential PET-MAD-S 1.6 (with VASP's single points, to correct its pressure), 6 runs (99 to 102 atoms): 6,342 to 9,926 s each on 4 vCPUs (AMD EPYC).", "r²SCAN+rVV10 relaxation in VASP, 6 runs (99 to 102 atoms): 265 to 490 s each on 16 vCPUs (AMD EPYC, Intel Xeon).", "r²SCAN response to a field in VASP, 4 runs (99 to 102 atoms): 1,349 to 1,772 s each on 16 vCPUs (AMD EPYC).", "r²SCAN+rVV10 force constants in VASP, 4 runs (99 to 102 atoms): 334 to 798 s each on 16 vCPUs (AMD EPYC, Intel Xeon).", "r²SCAN+rVV10 elastic constants in VASP, 6 runs (99 to 102 atoms): 927 to 1,317 s each on 16 vCPUs (AMD EPYC, Intel Xeon).", "HSE06 levels in VASP, 4 runs (99 to 102 atoms): 146 to 324 s each on 16 vCPUs (AMD EPYC, Intel Xeon).", "r²SCAN optical spectrum in VASP, 4 runs (99 to 102 atoms): 545 to 738 s each on 16 vCPUs (AMD EPYC, Intel Xeon)."]}